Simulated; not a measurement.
{"formula": "Ni4AuN", "space_group": "C2/c", "property": "relaxed structure and formation energy", "method": {"name": "r²SCAN", "program": "dft", "known_error": "On alloys and other crystals with few anions or none in our tests, it missed measured formation enthalpies by 0.05 eV per atom and volumes by 1.5% on average. Its competing phases and elements may have used any of our builds. Put on one zero, their energies agreed within 0.13 meV per atom in nine of ten, but about one magnetic run in fifty ended in another state."}, "notes": ["A learned potential took the relaxation's first steps, and DFT finished it. No distortion of lower symmetry was looked for, except any that an order of spins or orbitals brings, so the crystal may be unstable against one.", "The values with spin–orbit coupling rest on a further run, with no atom moved. All the others leave it out.", "The hull is built from a list of measured and predicted phases of these elements, in the same method. Most of those were relaxed by a learned potential and then loosely by DFT, which in a few left the potential's cell as it was.", "In our tests the cohesive energies of 22 transition metals missed by 0.4 eV per atom on average, and a compound carries its elements' errors in proportion.", "The states at the Fermi level are averaged over about 0.1 eV.", "A label such as Ni1 counts that element's sites, in the structure's order.", "The formation energy is relative to ferromagnetic fcc Ni, fcc Au and N₂ molecules.", "Our list of phases has no other structure of this formula, so none was compared."], "structure": {"cell": {"a": 11.583, "b": 4.663, "c": 5.138, "beta": 106.37}, "sites": [["Ni", "8f", 0.0995, 0.0875, 0.9367], ["Ni", "8f", 0.2052, 0.418, 0.6569], ["Au", "4e", 0, 0.3917, 0.25], ["N", "4c", 0.25, 0.25, 0]], "relaxed_in": "r²SCAN", "before_relaxation": {"source": "a calculated one from the Alexandria database", "space_group": "C2/c", "cell": {"a": 11.735, "b": 4.695, "c": 5.195, "beta": 106.56}, "sites": [["Ni", "8f", 0.0996, 0.089, 0.9369], ["Ni", "8f", 0.2052, 0.4191, 0.6578], ["Au", "4e", 0, 0.3915, 0.25], ["N", "4c", 0.25, 0.25, 0]]}}, "values": {"formation_energy_eV_per_atom": 0.05, "energy_above_hull_meV_per_atom": 87, "cohesive_energy_eV_per_atom": 4.42, "band_gap_eV": 0.0, "states_at_fermi_level_per_eV_per_atom": 0.67, "unenhanced_sommerfeld_coefficient_mJ_per_K2_per_mol_of_atoms": 1.57, "density_g_per_cm3": 11.12, "volume_Å3_per_atom": 11.09, "magnetic_order": "none", "formation_energy_with_spin_orbit_eV_per_atom": 0.041, "band_gap_with_spin_orbit_eV": 0.0, "states_at_fermi_level_with_spin_orbit_per_eV_per_atom": 0.67, "dimensions_of_bonding": 3, "is_polar": false, "nearest_neighbours_Å": {"Ni–N": 1.84, "Ni–Au": 2.57}, "neighbours": {"Ni1": "1 N at 1.84 Å, 9 Ni at 2.55 to 2.75 Å and 3 Au (1 at 2.57, 1 at 2.64 and 1 at 2.74 Å)", "Ni2": "2 N at 1.86 and 1.88 Å (135° apart), 10 Ni at 2.57 to 2.75 Å and 2 Au at 2.69 and 2.70 Å", "Au": "10 Ni at 2.57 to 2.74 Å and 2 Au at 2.76 Å [anticuboctahedron]", "N": "6 Ni (2 at 1.84, 2 at 1.86 and 2 at 1.88 Å) [NNi₆ octahedron]"}, "lowest_mixture_of_other_formulas": [{"formula": "Ni3AuN", "space_group": "Pm-3m", "share_of_atoms": 0.833, "formation_energy_eV_per_atom": -0.044, "structure_is_by_analogy": true}, {"formula": "Ni", "share_of_atoms": 0.167}], "energy_above_that_mixture_meV_per_atom": 87}, "notes_on_the_results": {"notes": ["No lower state came from starting with parallel or opposed spins."]}, "run_times": {"relaxation_and_ground_state": ["The learned potential PET-OMat, first guess at the structure, which DFT may not use (12 atoms): 7 s on 4 vCPUs (AMD EPYC).", "r²SCAN single point, 2 runs (12 atoms): 24 s (75 k-points, spin-polarised) and 24 s (240 k-points, light settings) on 4 vCPUs (Intel Xeon).", "r²SCAN single point, 9 runs: from 7 s (12 atoms, 240 k-points, spin-polarised, light settings) to 22 s (12 atoms, 768 k-points) on 16 vCPUs, summing to 2.2 min.", "r²SCAN relaxation (12 atoms, 336 k-points, 6 steps): 17 s on 16 vCPUs (Intel Xeon).", "r²SCAN single point with band energies (12 atoms, 360 k-points, bands at 468 k-points): 15 s on 16 vCPUs (AMD EPYC).", "r²SCAN single point with density of states (12 atoms, 162 k-points, 1,296-point k-mesh for the density of states): 17 s on 16 vCPUs (AMD EPYC).", "r²SCAN+SOC single point with density of states (12 atoms, 162 k-points, 1,296-point k-mesh for the density of states): 74 s on 16 vCPUs (Intel Xeon).", "Together these used 72 vCPU-minutes."]}}